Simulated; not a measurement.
{"formula": "KMnCl3", "space_group": "Pm-3m", "property": "altermagnetism and spin splitting", "method": {"name": "r²SCAN+U (U = 1.7 eV on Mn)", "program": "dft", "known_error": "Its classing of a given order agreed with a second analysis for all 137 antiferromagnets in our tests, so it is as sure as the calculated order and structure."}, "notes": ["In the calculated order, spins are opposed in all of the Mn–Mn pairs at 5.03 Å and in none at 7.11 Å. The real crystal's pattern can be another.", "The remaining notes are on the crystal's structure and ground state.", "In our tests on five chlorides and bromides, the gap in r²SCAN with a U was up to 1.5 eV too narrow.", "r²SCAN+U can choose the wrong magnetic order, or give one to a crystal that really has none."], "caution": "The crystal's structure or ground state is in some doubt; see the notes after the results.", "structure": {"cell": {"a": 5.025}, "sites": [["K", "1a", 0, 0, 0], ["Mn", "1b", 0.5, 0.5, 0.5], ["Cl", "3c", 0, 0.5, 0.5]], "relaxed_in": "r²SCAN+U (U = 1.7 eV on Mn)", "starting_structure": "a calculated one from the Materials Cloud three-dimensional crystals database, as copied in the data set Massive Atomic Diversity"}, "values": {"is_altermagnet": false, "largest_spin_moment_within_a_sphere_μB": 4.45}, "measured": ["Measured on KMnCl3 (α, Pnma): ordered moment 4.6 μB (for Mn).", "Measured on KMnCl3 (β, Pnma): ordered moment 3.78 μB (for Mn, spiral magnetic structure).", "Measured on KMnCl3 (orthorhombic, Pnma): ordered moment 3.78 μB (for Mn, 1.4 K)."], "ground_state": {"method": "r²SCAN+U", "program": "dft", "energy_above_hull_meV_per_atom": 22, "magnetic_order": "antiferromagnetic"}, "notes_on_the_results": {"notes": ["It isn't an altermagnet, since a translation takes one spin's atoms to the other's, which makes the two spins' bands the same at every k-point. None of the orders that were searched is one.", "The remaining notes are on the crystal's structure and ground state.", "The crystal lies 22 meV per atom above another structure of this formula, one from the Materials Project in space group Pnma."]}}